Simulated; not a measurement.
{"formula": "HfPd2Zn", "space_group": "I4/mmm", "property": "relaxed structure and formation energy", "method": {"name": "r²SCAN", "program": "dft", "known_error": "On alloys and other crystals with few anions or none in our tests, it missed measured formation enthalpies by 0.05 eV per atom and volumes by 1.5% on average. Its competing phases and elements may have used any of our builds. Put on one zero, their energies agreed within 0.13 meV per atom in nine of ten, but about one magnetic run in fifty ended in another state."}, "notes": ["A learned potential took the relaxation's first steps, and DFT finished it. No distortion of lower symmetry was looked for, except any that an order of spins or orbitals brings, so the crystal may be unstable against one.", "The values with spin–orbit coupling rest on a further run, with no atom moved. All the others leave it out.", "The hull is built from a list of measured and predicted phases of these elements, in the same method. Most of those were relaxed by a learned potential and then loosely by DFT, which in a few left the potential's cell as it was.", "In our tests the cohesive energies of 22 transition metals missed by 0.4 eV per atom on average, and a compound carries its elements' errors in proportion.", "The states at the Fermi level are averaged over about 0.1 eV.", "The formation energy is relative to hcp Hf, fcc Pd (ferromagnetic in r²SCAN, unlike the real metal; the moments lower that metal by about 10 meV per Pd atom) and hcp Zn."], "structure": {"cell": {"a": 4.044, "c": 7.711}, "sites": [["Hf", "2a", 0, 0, 0], ["Pd", "4d", 0, 0.5, 0.25], ["Zn", "2b", 0, 0, 0.5]], "relaxed_in": "r²SCAN", "before_relaxation": {"source": "a calculated one from the Open Quantum Materials Database", "space_group": "I4/mmm", "cell": {"a": 4.086, "c": 7.731}, "sites": [["Hf", "2a", 0, 0, 0], ["Pd", "4d", 0, 0.5, 0.25], ["Zn", "2b", 0, 0, 0.5]]}}, "values": {"formation_energy_eV_per_atom": -0.698, "energy_above_hull_meV_per_atom": 0, "cohesive_energy_eV_per_atom": 4.71, "band_gap_eV": 0.0, "states_at_fermi_level_per_eV_per_atom": 0.27, "unenhanced_sommerfeld_coefficient_mJ_per_K2_per_mol_of_atoms": 0.64, "density_g_per_cm3": 12.03, "volume_Å3_per_atom": 15.76, "magnetic_order": "none", "formation_energy_with_spin_orbit_eV_per_atom": -0.7, "band_gap_with_spin_orbit_eV": 0.0, "dimensions_of_bonding": 3, "is_polar": false, "nearest_neighbours_Å": {"Hf–Pd": 2.79, "Pd–Zn": 2.79}, "neighbours": {"Hf": "8 Pd at 2.79 Å and 4 Zn at 2.86 Å [cuboctahedron]", "Pd": "4 Hf at 2.79 Å, 4 Zn at 2.79 Å and 4 Pd at 2.86 Å [cuboctahedron]", "Zn": "8 Pd at 2.79 Å and 4 Hf at 2.86 Å [cuboctahedron]"}, "lowest_mixture_of_other_formulas": [{"formula": "Hf2Pd3Zn", "space_group": "P4mm", "share_of_atoms": 0.75, "formation_energy_eV_per_atom": -0.731, "structure_is_from": "OQMD"}, {"formula": "PdZn", "space_group": "P4/mmm", "share_of_atoms": 0.25, "formation_energy_eV_per_atom": -0.596, "structure_is_from": "the Materials Project"}], "energy_above_that_mixture_meV_per_atom": -1}, "notes_on_the_results": {"notes": ["Another structure of this formula, one from OQMD in space group Pmmn, lies 1 meV per atom below the crystal, which counts as a tie, and has nearly the same volume.", "No lower state came from starting with parallel or opposed spins.", "Its electrons could fill whole bands, but these overlap the next by at least 1.11 eV."]}, "run_times": {"relaxation_and_ground_state": ["The learned potential PET-MAD, first guess at the structure, which DFT may not use (4 atoms): 12 s on 4 vCPUs (Intel Xeon).", "r²SCAN single point, 3 runs (4 atoms): from 7 s (576 k-points, light settings) to 11 s (576 k-points, spin-polarised, light settings) on 4 vCPUs (AMD EPYC), summing to 26 s.", "r²SCAN relaxation (4 atoms, 600 k-points, 5 steps): 12 s on 4 vCPUs (AMD EPYC).", "r²SCAN relaxation (4 atoms, 3,456 k-points, 4 steps): 13 s on 16 vCPUs (AMD EPYC).", "r²SCAN single point, 5 runs (spin-polarised, light settings): from 8 s (4 atoms, 576 k-points) to 28 s (8 atoms, 288 k-points) on 4 vCPUs (AMD EPYC), summing to 91 s.", "r²SCAN single point with band energies (4 atoms, 800 k-points, bands at 301 k-points): 19 s on 4 vCPUs (AMD EPYC).", "r²SCAN single point with density of states (4 atoms, 14×14×14 k-mesh): 23 s on 4 vCPUs (AMD EPYC).", "r²SCAN+SOC single point with density of states (4 atoms, 14×14×14 k-mesh): 18 s on 16 vCPUs (AMD EPYC).", "Together these used 20 vCPU-minutes."]}}